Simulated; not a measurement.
{"formula": "Sr2V(PO4)3", "space_group": "C2/c", "property": "band gap", "method": {"name": "HSE06, without phonons or spin–orbit coupling, but for the values that name the coupling", "program": "dft", "known_error": "In our tests on 25 oxides of early transition metals to which it gave 2 to 4 eV, HSE06 missed the measured gap, mostly an edge of absorption, by 0.4 eV on average, and was usually too wide."}, "notes": ["HSE06's band edges were sought on its k-mesh, at points where the ground state's bands lie at or near their edges, and where its own levels pointed to a narrower gap. So a place that symmetry doesn't fix is usually taken from those bands, and is only rough.", "Coordinates of k are in the reciprocal axes of the conventional cell."], "values": {"band_gap_eV": 2.18, "gap_type": "indirect", "valence_top_at": "near k = (0.73, 0, −0.47)", "conduction_bottom_at": "Γ", "least_direct_gap_eV": 2.21, "least_direct_gap_at": "zone-boundary point k = (0, 1, 0)", "band_gap_with_spin_orbit_eV": 2.18}, "structure": {"cell": {"a": 10.879, "b": 12.17, "c": 8.994, "beta": 127.13}, "sites": [["Sr", "8f", 0.1422, 0.2957, 0.1768], ["V", "4a", 0, 0, 0], ["P", "4e", 0, 0.7984, 0.25], ["P", "8f", 0.2413, 0.4401, 0.554], ["O", "8f", 0.0296, 0.1206, 0.9061], ["O", "8f", 0.1186, 0.0763, 0.2323], ["O", "8f", 0.1395, 0.2656, 0.8113], ["O", "8f", 0.143, 0.3364, 0.4808], ["O", "8f", 0.1622, 0.4548, 0.0303], ["O", "8f", 0.1801, 0.0626, 0.549]], "relaxed_in": "r²SCAN", "starting_structure": "a calculated one from the Alexandria database"}, "ground_state": {"method": "r²SCAN", "program": "dft", "energy_above_hull_meV_per_atom": 100, "band_gap_eV": 1.24, "magnetic_order": "none"}, "notes_on_the_results": {"notes": ["Spin–orbit coupling doesn't change the gap in r²SCAN on this structure, and so is taken not to change HSE06's."]}, "run_times": {"this_property": ["HSE06 single point with band energies (36 atoms, 32 k-points, bands at 4 k-points): 31 s on 32 vCPUs (AMD EPYC).", "r²SCAN+SOC single point with band energies (36 atoms, 3×3×3 k-mesh, with a search for the band edges over many further k-points): 25 s on 16 vCPUs (AMD EPYC).", "Together these used 23 vCPU-minutes.", "Of these, the runs added for a study of the band edges with spin–orbit coupling (methods run: r²SCAN+SOC) used 6.7 vCPU-minutes.", "A calculation may also rest on runs that weren't added for it."]}}